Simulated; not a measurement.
{"formula": "Rb2Fe(SO4)2·6H2O", "space_group": "P2_1/c", "property": "Bader charges", "method": {"name": "r²SCAN+U (U = 2.5 eV on Fe), with Bader's analysis of the density", "program": "our DFT code", "known_error": "In our tests on over 100 crystals, our DFT code's and VASP's mean charges of an element differed by 0.01 e in the median, and by about 0.3 e at most, in perchlorates, where our DFT code's match a calculation with all the electrons."}, "notes": ["Sites are numbered by element in the order of the structure's list, and are given only where an element's atoms differ by 0.05 e or more.", "A Bader charge is not an oxidation state: in a salt it's usually smaller, and in an alloy it also counts how the atoms share the space.", "Our own script averages the atoms' charges, and gives any maximum of the density on a bond between two like atoms of a non-metal or metalloid to those atoms.", "The remaining notes are on the crystal's structure and ground state.", "In our tests on oxides, the gap in r²SCAN with a U missed measured ones by 0.5 eV on average, and was about as often too wide as too narrow.", "r²SCAN+U can choose the wrong magnetic order, or give one to a crystal that really has none."], "caution": "The crystal's structure or ground state is in some doubt; see the notes after the results.", "structure": {"cell": {"a": 6.275, "b": 12.416, "c": 9.17, "beta": 105.29}, "sites": [["Rb", "4e", 0.3457, 0.1506, 0.6299], ["Fe", "2a", 0, 0, 0], ["H", "4e", 0.0133, 0.6891, 0.6529], ["H", "4e", 0.0785, 0.5996, 0.7779], ["H", "4e", 0.0954, 0.1283, 0.2484], ["H", "4e", 0.3235, 0.0971, 0.2165], ["H", "4e", 0.325, 0.645, 0.5274], ["H", "4e", 0.3375, 0.5632, 0.4], ["S", "4e", 0.2711, 0.6377, 0.0971], ["O", "4e", 0.0165, 0.1142, 0.8242], ["O", "4e", 0.0574, 0.6749, 0.1208], ["O", "4e", 0.1702, 0.1182, 0.1684], ["O", "4e", 0.2331, 0.5727, 0.9577], ["O", "4e", 0.2985, 0.569, 0.4968], ["O", "4e", 0.3903, 0.57, 0.2271], ["O", "4e", 0.4118, 0.7322, 0.0878]], "relaxed_in": "r²SCAN+U (U = 2.5 eV on Fe)", "starting_structure": "a calculated one from the Materials Project"}, "values": {"mean_charges_e": {"Rb": 0.91, "Fe": 1.55, "H": 0.64, "S": 4.06, "O": -1.37}, "charges_of_unlike_sites_e": {"O1": -1.28, "O2": -1.44, "O3": -1.27, "O4": -1.44, "O5": -1.29, "O6": -1.43, "O7": -1.44}, "mean_basin_volumes_Å3": {"Rb": 27.1, "Fe": 9.9, "H": 1.7, "S": 3.6, "O": 17.8}}, "ground_state": {"method": "r²SCAN+U", "program": "our DFT code", "energy_above_hull_meV_per_atom": 0, "magnetic_order": "ferromagnetic", "kind_of_order_is_decided_in_this_method": false}, "notes_on_the_results": {"notes": ["The remaining notes are on the crystal's structure and ground state.", "The magnetic order is undecided, since the lowest states are too close to rank with confidence."]}, "run_times": {"this_property": ["Our DFT code, r²SCAN+U single point with Bader charges (62 atoms, 63 k-points, spin-polarised): 2.1 min on 16 vCPUs (AMD EPYC)."]}}